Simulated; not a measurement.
{"formula": "Ni2Co3O8", "space_group": "P-1", "property": "band gap", "method": {"name": "HSE06, without phonons or spin–orbit coupling", "program": "dft", "known_error": "In our tests on 44 magnetic insulators of 3d metals, HSE06 missed the measured gap, mostly an edge of absorption, by 0.7 eV on average, and was usually too wide."}, "notes": ["Those differ slightly, which adds to the error of any difference between the runs, and can by itself fail a check.", "Whether the gap is direct is judged in the zone of the magnetic cell, which is twice as large as the crystal's primitive cell and folds its bands.", "HSE06 can hold up moments and open a false gap in a compound that is really a metal, as many with one d electron or a mixed valence are.", "The remaining notes are on the crystal's structure and ground state.", "The crystal's structure is within 0.1 Å of space group C2/m.", "r²SCAN+U can choose the wrong magnetic order, or give one to a crystal that really has none.", "With a U, an order of the d orbitals can distort a crystal far more than it really does."], "caution": "The crystal's structure or ground state is in some doubt; see the notes after the results.", "structure": {"cell": {"a": 4.807, "b": 5.372, "c": 5.382, "alpha": 62.53, "beta": 83.25, "gamma": 83.83}, "sites": [["Ni", "2i", 0.056, 0.2866, 0.2836], ["Co", "1a", 0, 0, 0], ["Co", "2i", 0.4982, 0.7467, 0.2505], ["O", "2i", 0.1521, 0.3514, 0.8912], ["O", "2i", 0.1519, 0.8923, 0.3499], ["O", "2i", 0.3586, 0.8986, 0.8932], ["O", "2i", 0.3665, 0.4053, 0.3929]], "relaxed_in": "r²SCAN+U (U = 2.4 eV on Ni and 2.3 eV on Co)", "starting_structure": "a calculated one from the Alexandria database"}, "values": {"band_gap_eV": 0.42, "gap_type": "direct", "least_direct_gap_eV": 0.42, "sizes_of_the_largest_moments_within_atomic_spheres_μB": {"Ni": 1.51, "Co": 0.61, "O": 0.4}}, "ground_state": {"method": "r²SCAN+U", "program": "dft", "energy_above_hull_meV_per_atom": 99, "band_gap_eV": 0.0, "magnetic_order": "antiferromagnetic", "kind_of_order_is_decided_in_this_method": false}, "notes_on_the_results": {"notes": ["The remaining notes are on the crystal's structure and ground state.", "The crystal's relaxation began in space group C2/m with 13 atoms in the primitive cell, and didn't keep that symmetry.", "The magnetic order is undecided, since the lowest states are too close to rank with confidence.", "The crystal comes out as a metal with its U, which suits insulators: a U favours moments, and an order of charges or orbitals that would open a gap can be missed."]}, "run_times": {"this_property": ["HSE06 single point with band energies, 2 runs (26 atoms, 75 k-points, spin-polarised): 5.2 min (bands at 12 k-points) and 5.3 min (bands at 7 k-points) on 16 vCPUs (AMD EPYC).", "PBEsol+U single point, 5 runs (26 atoms, 12 k-points, spin-polarised): 9 to 23 s each on 4 vCPUs (AMD EPYC), summing to 77 s.", "PBEsol+U search for the lowest filling of the orbitals (26 atoms, 12 k-points, spin-polarised, light settings): 2.0 min on 4 vCPUs (AMD EPYC).", "HSE06 single point with band energies (26 atoms, 75 k-points, bands at 12 k-points, spin-polarised): 4.1 h on 16 vCPUs (AMD EPYC).", "Together these used 68 vCPU-hours."]}}